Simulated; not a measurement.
{"formula": "Sr2ZnBiSb", "space_group": "Cmc2_1", "property": "Bader charges", "method": {"name": "r²SCAN+rVV10, with Bader's analysis of the density", "program": "our DFT code", "known_error": "In our tests on over 100 crystals, our DFT code's and VASP's mean charges of an element differed by 0.01 e in the median, and by about 0.3 e at most, in perchlorates, where our DFT code's match a calculation with all the electrons."}, "notes": ["Sites are numbered by element in the order of the structure's list, and are given only where an element's atoms differ by 0.05 e or more.", "A Bader charge is not an oxidation state: in a salt it's usually smaller, and in an alloy it also counts how the atoms share the space.", "Our own script averages the atoms' charges, and gives any maximum of the density on a bond between two like atoms of a non-metal or metalloid to those atoms.", "The values leave out spin–orbit coupling.", "The remaining notes are on the crystal's structure and ground state.", "The ground state's two gaps alone don't show whether spin–orbit coupling has inverted the bands.", "Without spin–orbit coupling, the gap in r²SCAN+rVV10 of a compound of Pb, Bi or Po can be far wider than the real one, as it is in PbTe and Bi₂Te₃.", "With spin–orbit coupling a gap in r²SCAN+rVV10 is usually too narrow, unless the bands are inverted, so it needn't be nearer the real one than the gap without."], "values": {"mean_charges_e": {"Sr": 1.39, "Zn": 0.13, "Bi": -1.44, "Sb": -1.47}, "charges_of_unlike_sites_e": {"Sr1": 1.36, "Sr2": 1.42}, "mean_basin_volumes_Å3": {"Sr": 21.6, "Zn": 20.2, "Bi": 48.2, "Sb": 51.6}}, "structure": {"cell": {"a": 4.679, "b": 17.46, "c": 7.987}, "sites": [["Sr", "4a", 0, 0.0253, 0], ["Sr", "4a", 0, 0.2111, 0.3285], ["Zn", "4a", 0, 0.4117, 0.1529], ["Bi", "4a", 0, 0.4302, 0.7851], ["Sb", "4a", 0, 0.1632, 0.7295]], "relaxed_in": "r²SCAN+rVV10", "starting_structure": "a calculated one from the Open Quantum Materials Database"}, "ground_state": {"method": "r²SCAN+rVV10", "program": "our DFT code", "energy_above_hull_meV_per_atom": 24, "magnetic_order": "none"}, "run_times": {"this_property": ["Our DFT code, r²SCAN+rVV10 single point with Bader charges (10 atoms, 144 k-points): 43 s on 4 vCPUs (AMD EPYC)."]}}